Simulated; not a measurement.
{"formula": "CaSbF5", "space_group": "P2_1/c", "property": "refractive index and optical absorption", "method": {"name": "r²SCAN by independent particles, moved to HSE06's gap, without excitons, local fields, phonons or spin–orbit coupling", "program": "dft", "known_error": "In our tests on 54 crystals with direct gaps over 1.2 eV, it missed the refractive index measured below the gap by 3% on average, while Abbe numbers were about a quarter too high, and absorption near the edge was often only half the measured."}, "notes": ["If p, d or f levels of Sb form a band edge, spin–orbit coupling mixes them, which can brighten a weak or forbidden transition, though not one that parity forbids, and can shrink the spread between polarisations.", "The onsets rest on HSE06's gap, which is too narrow in such halides, and leave out excitons, which lower a real edge and so take back part of that error. In our tests on five, that gap lay from 1.5 eV under the measured edge of absorption to 0.3 above it.", "Coordinates of k are in the reciprocal axes of the conventional cell.", "The remaining notes are on the crystal's structure and ground state.", "The gap of a halide in r²SCAN is typically 25 to 35% too narrow, by our tests."], "caution": "Some of these results are doubtful; see the notes after them.", "structure": {"cell": {"a": 5.989, "b": 10.875, "c": 8.046, "beta": 129.18}, "sites": [["Ca", "4e", -0.0061, 0.0123, 0.2477], ["Sb", "4e", 0.4365, 0.748, 0.6577], ["F", "4e", 0.1459, 0.5989, 0.0607], ["F", "4e", 0.1655, 0.5922, 0.5933], ["F", "4e", 0.1413, 0.7335, 0.3415], ["F", "4e", 0.3889, 0.1156, 0.918], ["F", "4e", 0.4071, 0.1232, 0.4379]], "relaxed_in": "r²SCAN", "starting_structure": "a calculated one from the Alexandria database"}, "values": {"refractive_index_at_long_wavelengths": 1.61, "electronic_permittivity": 2.61, "refractive_index_at_589_nm": 1.63, "refractive_index_at_589_nm_by_polarisation": {"perpendicular to the ab plane": 1.59, "along a": 1.65, "along b": 1.66}, "birefringence_at_long_wavelengths": 0.067, "birefringence_at_589_nm": 0.072, "abbe_number": 45, "onset_of_direct_absorption_at_1_per_μm_eV": 6.22, "onset_above_band_gap_eV": 0.44, "onset_of_direct_absorption_at_10_per_μm_eV": 6.53, "direct_absorption_at_589_nm_per_μm": 0, "efficiency_of_an_ideal_solar_cell_0.5_μm_thick_by_direct_absorption_percent": 0.0}, "ground_state": {"method": "r²SCAN", "program": "dft", "energy_above_hull_meV_per_atom": 14, "magnetic_order": "none"}, "notes_on_the_results": {"notes": ["Every transition is moved up by 0.88 eV, which makes the least direct gap 5.82 eV, as in HSE06. The band gap in HSE06 is 5.78 eV, and without phonons nothing is absorbed between the two.", "The transition across r²SCAN's least direct gap, at the zone-boundary point k = (0.5, 0, 0), is forbidden or nearly so: its Kane energy 2|p|²/m is under 0.01 eV. The first transition at that point whose mean Kane energy is 1 eV or more lies 0.40 eV higher.", "Direct absorption that is under 1 per μm, but can still matter in a thick piece, begins at the least direct gap of 5.82 eV.", "Some polarisation reaches 1 per μm at 6.20 eV, and at 6.79 eV all of them do, a spread of 0.59 eV. The first polarisation lies nearly perpendicular to the bc plane and the last at 11° from c, 86° apart.", "Up to 13 eV, the mean ε₂, smoothed by 0.1 eV, has peaks of 3.2 at 7.2 eV, 3.2 at 7.9 eV and 2.2 at 10.1 eV.", "Spin–orbit coupling, which is left out, narrows the least direct gap by 0.05 eV, and may move the onsets by as much.", "The remaining notes are on the crystal's structure and ground state.", "The crystal's relaxation moved far from the starting structure.", "Started from a learned potential's guess instead, DFT relaxes the crystal into another form, with space group Cmcm and 13.82 Å³ per atom, which is 3 meV per atom lower."]}, "run_times": {"this_property": ["HSE06 single point with band energies (28 atoms, 20 k-points, bands at 7 k-points): 24 s on 16 vCPUs (AMD EPYC).", "r²SCAN single point with independent-particle optics (28 atoms, 48 k-points, 24-point k-mesh for the optics, 226 bands, k·p interpolation between the k-points): 48 s on 16 vCPUs (AMD EPYC).", "r²SCAN single point with independent-particle optics (28 atoms, 48 k-points, 1 k-point for the optics, 74 empty bands): 16 s on 16 vCPUs (AMD EPYC).", "Together these used 23 vCPU-minutes."]}}